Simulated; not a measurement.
{"formula": "YbFeO3", "space_group": "Pnma", "property": "a calculation that gave no result", "of": "relaxed structure and ground state", "method": {"name": "r²SCAN0", "program": "dft", "in_general": "The crystal is relaxed with density functional theory in a plane-wave PAW code, using r²SCAN0, a hybrid of r²SCAN with a quarter of exact exchange, with spin. DFT starts from a learned potential's guess (PET-MAD or PET-OMat) where that lies near the starting structure, and from the starting structure too where the guess goes far. A few collinear magnetic orders are tried wherever a moment survives, and the relaxation keeps the starting symmetry unless such an order lowers it. All this is at 0 K, for perfectly ordered crystals, without zero-point energy, spin–orbit coupling, a Hubbard U or long-range dispersion forces. Here r²SCAN relaxes each crystal first and searches its magnetic orders. r²SCAN0 then relaxes it again on a coarser k-mesh, and its energy is corrected to the usual mesh by the change that r²SCAN shows between the two. In HSE06, where we tested it, that leaves an error of about 2 meV per atom in an insulator, and up to 20 in a metal. Where both functionals give a crystal no moments and a gap of over 0.15 eV, and r²SCAN shows that the coarser mesh displaces its structure, that is corrected in the same way."}, "notes": ["Its times may leave out other runs that it had begun."], "structure": {"relaxed_in": null, "starting_structure": "a measured one from the Crystallography Open Database", "before_relaxation": {"space_group": "Pnma", "cell": {"a": 5.557, "b": 7.57, "c": 5.233}, "sites": [["Yb", "4c", 0.0708, 0.25, 0.4806], ["Fe", "4a", 0, 0, 0], ["O", "4c", 0.4537, 0.25, 0.6169], ["O", "8d", 0.1923, 0.5599, 0.6886]]}}, "notes_on_the_results": {"notes": ["The electrons did not reach self-consistency."]}, "run_times": {"this_calculation": ["r²SCAN single point, 6 runs (20 atoms): from 25 s (90 k-points, light settings) to 6.9 min (90 k-points, spin-polarised, light settings) on 4 vCPUs, summing to 18 min.", "r²SCAN single point, 41 runs (spin-polarised): from 44 s to 41 min (both of those: 20 atoms, 90 k-points, light settings) on 16 vCPUs, summing to 4.8 h.", "r²SCAN relaxation, 4 runs (20 atoms, spin-polarised): from 3.1 min (200 k-points, 8 steps) to 37 min (90 k-points, 8 steps) on 16 vCPUs, summing to 59 min.", "r²SCAN single point, with its SCF unconverged (20 atoms, 90 k-points, spin-polarised, light settings): 11 min on 16 vCPUs (Intel Xeon).", "r²SCAN relaxation, with its SCF unconverged, 2 runs (20 atoms, 90 k-points, spin-polarised): 2.9 to 4.1 min each on 16 vCPUs.", "r²SCAN0 single point, with its SCF unconverged, 2 runs (20 atoms, 54 k-points, spin-polarised): 3.7 to 4.0 min each on 16 vCPUs.", "PBEsol+U single point, 4 runs (20 atoms, spin-polarised): from 43 s (18 k-points) to 69 s (12 k-points) on 4 vCPUs (Intel Xeon), summing to 3.7 min.", "PBEsol+U search for the lowest filling of the orbitals, 2 runs (20 atoms, spin-polarised, light settings): 70 s (12 k-points) and 99 s (18 k-points) on 4 vCPUs (Intel Xeon).", "r²SCAN0 single point, 3 runs (20 atoms, 54 k-points, spin-polarised): 9.9 to 38 min each on 16 vCPUs, summing to 72 min.", "r²SCAN0 relaxation, with its SCF unconverged, 2 runs (20 atoms, 54 k-points, spin-polarised): 4.1 to 5.0 min each on 16 vCPUs (AMD EPYC).", "Together these used 123 vCPU-hours."]}}